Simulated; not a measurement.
{"formula": "CaRhGa3", "space_group": "I4mm", "property": "electric field gradients and quadrupole couplings", "method": {"name": "r²SCAN", "program": "dft", "known_error": "In our tests on 74 crystals, 83 quadrupole couplings of various elements lay typically 10% from the measured ones, and within 25% four times in five, though small ones can be far off."}, "notes": ["The gradients are for atoms at rest. Vzz is the tensor's principal value of largest size. A coupling is the size of eQVzz/h, for the isotope's tabulated quadrupole moment Q (Stone, IAEA, INDC(NDS)-0833, 2021). A site's number counts its element's sites in the structure's order."], "caution": "Some of these results are doubtful; see the notes after them.", "structure": {"cell": {"a": 4.227, "c": 10.659}, "sites": [["Ca", "2a", 0, 0, 0], ["Rh", "2a", 0, 0, 0.3716], ["Ga", "2a", 0, 0, 0.5985], ["Ga", "4b", 0, 0.5, 0.2523]], "relaxed_in": "r²SCAN", "starting_structure": "a calculated one from the Alexandria database"}, "values": {"sites": {"Ca": {"Vzz_1e21_V_per_m2": 2.11, "asymmetry": 0.0, "isotope": "43Ca", "quadrupole_coupling_size_MHz": 2.08, "highest_NQR_line_MHz": 0.446}, "Rh": {"Vzz_1e21_V_per_m2": null}, "Ga1": {"Vzz_1e21_V_per_m2": -4.73, "asymmetry": 0.0, "Vzz_axis": "along c (towards a neighbouring Rh)", "isotope": "69Ga", "quadrupole_coupling_size_MHz": 19.5, "highest_NQR_line_MHz": 9.77}, "Ga2": {"Vzz_1e21_V_per_m2": 6.92, "asymmetry": 0.32, "Vzz_axis": "at right angles to c", "isotope": "69Ga", "quadrupole_coupling_size_MHz": 28.6, "highest_NQR_line_MHz": 14.5}}}, "ground_state": {"method": "r²SCAN", "program": "dft", "energy_above_hull_meV_per_atom": 76, "magnetic_order": "none"}, "notes_on_the_results": {"notes": ["In 10²¹ V/m², Vzz comes out as −0.02 (asymmetry 0.00) at Rh. That isn't given as a value, since it changes much with the k-points.", "By Löwdin's projections, Ga1's p orbital along the axis of Vzz holds 0.77 electrons, and the two across it 0.75 each on average; Ga2's p orbital along the axis of Vzz holds 0.60 electrons, and the two across it 0.74 each on average. These counts move charge from anions to cations, so they compare only between sites with like neighbours, and to about 0.03 electron. In our tests an imbalance of under 0.2 electron followed the gradient poorly.", "At Ca, a coarser mesh of k-points may change the gradient by up to a quarter, or by 0.04 × 10²¹ V/m² where it is small."]}, "run_times": {"this_property": ["r²SCAN single point with electric field gradients, 2 runs (5 atoms): 21 s (1,944 k-points) and 38 s (4,000 k-points) on 4 vCPUs (Intel Xeon).", "r²SCAN single point (5 atoms, 864 k-points): 15 s on 4 vCPUs (Intel Xeon).", "Together these used 4.9 vCPU-minutes."]}}